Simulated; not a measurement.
{"formula": "VMn2Si6", "space_group": "C222", "property": "relaxed structure and formation energy", "method": {"name": "r²SCAN", "program": "dft", "known_error": "On magnetic metals in our tests, it missed measured formation enthalpies by 0.08 eV per atom and volumes by 2% on average. Its competing phases and elements may have used any of our builds. Put on one zero, their energies agreed within 0.13 meV per atom in nine of ten, but about one magnetic run in fifty ended in another state."}, "notes": ["A learned potential took the relaxation's first steps, and DFT finished it. No distortion of lower symmetry was looked for, except any that an order of spins or orbitals brings, so the crystal may be unstable against one.", "The hull is built from a list of measured and predicted phases of these elements, in the same method. Most of those were relaxed by a learned potential and then loosely by DFT, which in a few left the potential's cell as it was.", "In our tests the cohesive energies of 22 transition metals missed by 0.4 eV per atom on average, and a compound carries its elements' errors in proportion.", "The states at the Fermi level are averaged over about 0.1 eV.", "A label such as Si1 counts that element's sites, in the structure's order.", "The formation energy is relative to bcc V, antiferromagnetic δ-Mn (lower in r²SCAN than its usual form) and diamond Si.", "Our list of phases has no other structure of this formula, so none was compared.", "r²SCAN can give a metal moments that are too large, or that the real one lacks, and can choose the wrong order."], "structure": {"cell": {"a": 4.421, "b": 7.528, "c": 6.357}, "sites": [["V", "2a", 0, 0, 0], ["Mn", "4k", 0.25, 0.25, 0.667], ["Si", "4g", 0, 0.3328, 0], ["Si", "8l", 0.2491, 0.4158, 0.3346]], "relaxed_in": "r²SCAN", "before_relaxation": {"source": "a calculated one from the Alexandria database", "space_group": "C222", "cell": {"a": 4.449, "b": 7.589, "c": 6.389}, "sites": [["V", "2a", 0, 0, 0], ["Mn", "4k", 0.25, 0.25, 0.6658], ["Si", "4g", 0, 0.3326, 0], ["Si", "8l", 0.2492, 0.4165, 0.335]]}}, "values": {"formation_energy_eV_per_atom": -0.255, "energy_above_hull_meV_per_atom": 57, "cohesive_energy_eV_per_atom": 4.6, "band_gap_eV": 0.0, "states_at_fermi_level_per_eV_per_atom": 0.1, "unenhanced_sommerfeld_coefficient_mJ_per_K2_per_mol_of_atoms": 0.23, "density_g_per_cm3": 5.17, "volume_Å3_per_atom": 11.76, "magnetic_order": "antiferromagnetic", "kind_of_order_is_decided_in_this_method": true, "net_moment_μB_per_formula_unit": 0.0, "dimensions_of_bonding": 3, "is_polar": false, "nearest_neighbours_Å": {"Mn–Si": 2.45, "V–Si": 2.48}, "neighbours": {"V": "10 Si (4 at 2.48, 2 at 2.51 and 4 at 2.54 Å) and 4 Mn at 3.04 Å", "Mn": "10 Si at 2.45 to 2.54 Å, 2 V at 3.04 Å and 2 Mn at 3.07 Å", "Si1": "2 Mn at 2.47 Å, 5 Si (2 at 2.48, 1 at 2.52 and 2 at 2.54 Å) and 3 V (1 at 2.51 and 2 at 2.54 Å)", "Si2": "4 Mn (1 at 2.45, 1 at 2.52 and 2 at 2.54 Å), 5 Si at 2.46 to 2.56 Å and 1 V at 2.48 Å"}, "lowest_mixture_of_other_formulas": [{"formula": "Mn4Si7", "space_group": "C2/m", "share_of_atoms": 0.611, "formation_energy_eV_per_atom": -0.258, "structure_is_from": "our own calculations"}, {"formula": "VSi2", "space_group": "P6_222", "share_of_atoms": 0.333, "formation_energy_eV_per_atom": -0.464, "structure_is_from": "the Materials Project"}, {"formula": "Si", "share_of_atoms": 0.056}], "energy_above_that_mixture_meV_per_atom": 57}, "notes_on_the_results": {"notes": ["It has no gap, as the valence and conduction bands overlap, by at least 0.27 eV."]}, "run_times": {"relaxation_and_ground_state": ["The learned potential PET-OMat, first guess at the structure, which DFT may not use (9 atoms): 9 s on 4 vCPUs (AMD EPYC).", "r²SCAN single point, 5 runs (9 atoms): from 8 s (320 k-points, light settings) to 17 s (384 k-points, spin-polarised, light settings) on 4 vCPUs (AMD EPYC), summing to 66 s.", "r²SCAN single point, 17 runs (spin-polarised): from 9 s (9 atoms, 288 k-points, light settings) to 29 s (36 atoms, 80 k-points, light settings) on 16 vCPUs (AMD EPYC), summing to 4.4 min.", "r²SCAN relaxation, 4 runs (spin-polarised): from 17 s (9 atoms, 360 k-points, 6 steps) to 32 s (18 atoms, 160 k-points, 8 steps) on 16 vCPUs (AMD EPYC), summing to 91 s.", "r²SCAN single point (18 atoms, 192 k-points, spin-polarised, light settings): 17 s on 16 vCPUs (AMD EPYC).", "r²SCAN single point (9 atoms, 288 k-points, spin-polarised, light settings): 2.5 min on 4 vCPUs (AMD EPYC).", "r²SCAN single point with band energies, 3 runs (18 atoms, 480 k-points, spin-polarised): from 25 s (bands at 11 k-points) to 65 s (bands at 193 k-points) on 16 vCPUs (AMD EPYC), summing to 2.0 min.", "Together these used 2.4 vCPU-hours."]}}